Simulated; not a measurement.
{"formula": "Pr5Ru19P12", "space_group": "P-62m", "property": "electric field gradients and quadrupole couplings", "method": {"name": "r²SCAN", "program": "our DFT code", "known_error": "In our tests on 74 crystals, 83 quadrupole couplings of various elements lay typically 10% from the measured ones, and within 25% four times in five, though small ones can be far off."}, "notes": ["The gradients are for atoms at rest. Vzz is the tensor's principal value of largest size. A coupling is the size of eQVzz/h, for the isotope's tabulated quadrupole moment Q (Stone, IAEA, INDC(NDS)-0833, 2021). A site's number counts its element's sites in the structure's order.", "In our tests on five metals of lanthanides with 4f in the core, each relaxed in both codes, our DFT code's and VASP's gradients at atoms other than the lanthanide and Pt differed by up to a quarter, and small ones and their asymmetries by more.", "Any hyperfine field from the 4f moments of Pr is left out.", "The remaining notes are on the crystal's structure and ground state.", "Pr is calculated as trivalent, with its 4f electrons held in the core, so their moment and levels are left out. Its PAW file is pslibrary's, regenerated with an added f projector that was set by agreement with VASP."], "caution": "Some of these results are doubtful; see the notes after them.", "values": {"sites": {"Pr1": {"Vzz_1e21_V_per_m2": null}, "Pr2": {"Vzz_1e21_V_per_m2": null}, "Ru1": {"Vzz_1e21_V_per_m2": 15.4, "asymmetry": 0.0, "Vzz_axis": "along c", "isotope": "101Ru", "quadrupole_coupling_size_MHz": 171, "highest_NQR_line_MHz": 51.4}, "Ru2": {"Vzz_1e21_V_per_m2": -9.05, "asymmetry": 0.63, "Vzz_axis": "at right angles to c (towards a neighbouring P)", "isotope": "101Ru", "quadrupole_coupling_size_MHz": 101, "highest_NQR_line_MHz": 28.3}, "Ru3": {"Vzz_1e21_V_per_m2": 3.63, "asymmetry": 0.36, "Vzz_axis": "at right angles to c", "isotope": "101Ru", "quadrupole_coupling_size_MHz": 40.3, "highest_NQR_line_MHz": 11.8}, "Ru4": {"Vzz_1e21_V_per_m2": 4.89, "asymmetry": 0.13, "Vzz_axis": "at right angles to c", "isotope": "101Ru", "quadrupole_coupling_size_MHz": 54.4, "highest_NQR_line_MHz": 16.3}, "Ru5": {"Vzz_1e21_V_per_m2": 2.84, "asymmetry": 0.52, "Vzz_axis": "at right angles to c", "isotope": "101Ru", "quadrupole_coupling_size_MHz": 31.6, "highest_NQR_line_MHz": 9.06}, "P1": {"Vzz_1e21_V_per_m2": 3.0, "asymmetry": 0.98}, "P2": {"Vzz_1e21_V_per_m2": -1.36, "asymmetry": 0.68}, "P3": {"Vzz_1e21_V_per_m2": -2.53, "asymmetry": 0.99}}}, "structure": {"cell": {"a": 12.581, "c": 4.013}, "sites": [["Pr", "2c", "1/3", "2/3", 0], ["Pr", "3g", 0.1843, 0, 0.5], ["Ru", "1a", 0, 0, 0], ["Ru", "3f", 0.5551, 0, 0], ["Ru", "3g", 0.7145, 0, 0.5], ["Ru", "6j", 0.1845, 0.8057, 0], ["Ru", "6k", 0.1238, 0.4917, 0.5], ["P", "3f", 0.3761, 0, 0], ["P", "3f", 0.8114, 0, 0], ["P", "6k", 0.1711, 0.6959, 0.5]], "relaxed_in": "r²SCAN", "starting_structure": "a calculated one from the Materials Project"}, "ground_state": {"method": "r²SCAN", "program": "our DFT code", "energy_above_hull_meV_per_atom": 0, "magnetic_order_without_4f_moments": "none"}, "notes_on_the_results": {"notes": ["In 10²¹ V/m², Vzz comes out as +0.32 (asymmetry 0.00) at Pr1 and +4.24 (asymmetry 0.95) at Pr2. That isn't given as a value, since the 4f electrons are frozen as a round shell, which leaves out their own gradient.", "By Löwdin's projections, Ru1's d orbitals hold 7.63 electrons, and dxy + dx²−y² − (dxz + dyz)/2 − dz² is −0.24, with z along the axis of Vzz; Ru2's d orbitals hold 7.39 electrons, and dxy + dx²−y² − (dxz + dyz)/2 − dz² is 0.00, with z along the axis of Vzz; Ru4's d orbitals hold 7.48 electrons, and dxy + dx²−y² − (dxz + dyz)/2 − dz² is −0.15, with z along the axis of Vzz. These counts move charge from anions to cations, so they compare only between sites with like neighbours, and to about 0.03 electron. A positive imbalance makes Vzz more positive, but uneven p orbitals, which aren't counted, often outweigh it.", "At P1, P2 and P3, a coarser mesh of k-points may change the gradient by up to a quarter, or by 0.04 × 10²¹ V/m² where it is small.", "Where the asymmetry is near 1, Vzz's sign and axis say little."]}, "run_times": {"this_property": ["Our DFT code, r²SCAN single point with electric field gradients, 2 runs (36 atoms): 46 s (208 k-points) and 52 s (160 k-points) on 16 vCPUs (AMD EPYC).", "Our DFT code, r²SCAN single point (36 atoms, 192 k-points): 79 s on 16 vCPUs (AMD EPYC).", "Together these used 47 vCPU-minutes."]}}